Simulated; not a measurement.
{"formula": "MgHgO2", "space_group": "C2/c", "property": "phonon spectrum", "method": {"name": "harmonic phonons by finite displacements in r²SCAN", "program": "The DFT code for the forces and phonopy 4.13 for the interpolation, with our own scripts for the force constants and sums", "known_error": "In our tests of r²SCAN on insulators without moments, the highest optical frequency at Γ, without any longitudinal shift, was typically 1.3% from the measured one (91 crystals) and the entropy at 298 K 1.2% (62), with nine in ten within about 6 and 4%, but one soft polar mode was 30% too low."}, "notes": ["The force constants are from frozen waves at 14 distinct wavevectors, on a superlattice that is at least 12 Å across.", "The LO–TO splitting is from Born charges and ε∞ found by perturbation theory with r²SCAN.", "The optical frequencies at Γ are without the shift of the longitudinal modes.", "The sums over the modes are given whether or not the crystal survives to each temperature, and leave out anharmonicity and thermal expansion.", "An instability between the calculated wavevectors could be missed, as could a weak one to a uniform strain.", "The Debye temperature is that of a Debye spectrum with the same mean frequency, and can lie far from the usual one, which rests on the sound waves.", "The dispersion's lines are in the reciprocal axes of the conventional cell, and run from Γ up to the wave that doubles the primitive cell. A point with * is interpolated, which is least sure for the lowest branches, and can make a real mode imaginary. At ζ = 0 the longitudinal modes have their shift for that direction.", "Wavevectors q are in the reciprocal axes of the conventional cell.", "The values leave out spin–orbit coupling.", "The remaining notes are on the crystal's structure and ground state.", "The gap in r²SCAN is typically 20 to 30% too narrow, by our tests."], "values": {"has_imaginary_modes": false, "highest_frequency_cm-1": 708, "optical_frequencies_at_gamma_cm-1": [45, 84, 129, 135, 143, 214, 248, 262, 280, 285, 319, 331, 334, 373, 378, 401, 407, 576, 576, 637, 639], "highest_longitudinal_frequency_at_gamma_cm-1": 699, "frequencies_at_zone_boundary_cm-1": {"q = (1, 0, 0)": [41, 51, 55, 59, 81, 92, 131, 144, 209, 256, 286, 286, 307, 315, 325, 331, 353, 400, 419, 422, 590, 613, 638, 708], "q = (0, 0, 1/2)": [42, 42, 67, 67, 105, 105, 171, 171, 231, 231, 287, 287, 291, 291, 333, 333, 388, 388, 431, 431, 579, 579, 642, 642], "q = (1, 0, 1/2)": [46, 46, 94, 94, 113, 113, 159, 159, 224, 224, 280, 280, 315, 315, 337, 337, 358, 358, 424, 424, 580, 580, 672, 672], "q = (1/2, 1/2, 0)": [54, 79, 88, 96, 113, 138, 248, 252, 258, 262, 298, 310, 323, 332, 334, 350, 375, 396, 422, 429, 580, 604, 612, 651], "q = (1/2, 1/2, 1/2)": [85, 88, 99, 101, 103, 108, 215, 219, 262, 265, 266, 294, 319, 339, 357, 374, 390, 407, 413, 423, 574, 600, 614, 649]}, "dispersion_cm-1": {"(ζ, 0, 0)": {"ζ = 0": [0, 0, 0, 47, 84, 129, 135, 143, 220, 248, 262, 280, 285, 320, 334, 344, 373, 378, 401, 439, 576, 637, 639, 701], "ζ = 1/4*": [10, 14, 43, 47, 84, 121, 132, 141, 218, 253, 260, 284, 289, 317, 335, 342, 369, 380, 405, 436, 578, 636, 637, 702], "ζ = 1/2": [21, 29, 44, 84, 86, 102, 119, 141, 214, 258, 265, 292, 295, 311, 336, 336, 363, 386, 413, 429, 582, 628, 637, 705], "ζ = 3/4*": [35, 42, 45, 78, 83, 101, 118, 143, 211, 257, 278, 293, 302, 312, 329, 333, 357, 395, 419, 422, 587, 618, 638, 707], "ζ = 1": [41, 51, 55, 59, 81, 92, 131, 144, 209, 256, 286, 286, 307, 315, 325, 331, 353, 400, 419, 422, 590, 613, 638, 708]}, "(0, ζ, 0)": {"ζ = 0": [0, 0, 0, 45, 86, 129, 135, 143, 214, 248, 268, 280, 285, 319, 331, 354, 373, 394, 407, 492, 576, 576, 637, 658], "ζ = 1/4*": [43, 48, 74, 77, 100, 138, 164, 223, 261, 272, 279, 301, 314, 316, 332, 350, 370, 379, 409, 478, 572, 597, 616, 659], "ζ = 1/2": [54, 86, 86, 100, 104, 138, 249, 251, 259, 261, 300, 309, 320, 335, 336, 346, 376, 395, 419, 431, 580, 592, 634, 641], "ζ = 3/4*": [55, 70, 79, 88, 121, 135, 147, 213, 259, 273, 292, 292, 299, 325, 346, 360, 374, 394, 404, 415, 586, 588, 622, 682], "ζ = 1": [41, 51, 55, 59, 81, 92, 131, 144, 209, 256, 286, 286, 307, 315, 325, 331, 353, 400, 419, 422, 590, 613, 638, 708]}, "(0, 0, ζ)": {"ζ = 0": [0, 0, 0, 45, 84, 130, 135, 143, 214, 248, 262, 280, 285, 320, 334, 373, 378, 401, 407, 445, 576, 590, 637, 639], "ζ = 1/8*": [17, 18, 35, 45, 84, 134, 139, 143, 210, 255, 263, 281, 286, 319, 327, 369, 378, 405, 406, 444, 576, 589, 638, 640], "ζ = 1/4*": [30, 35, 45, 64, 83, 129, 147, 163, 200, 264, 271, 283, 288, 309, 317, 363, 377, 402, 414, 441, 576, 585, 639, 641], "ζ = 3/8*": [38, 43, 53, 77, 87, 119, 157, 186, 197, 258, 284, 287, 290, 294, 318, 350, 381, 396, 423, 437, 577, 582, 641, 642], "ζ = 1/2": [42, 42, 67, 67, 105, 105, 171, 171, 231, 231, 287, 287, 291, 291, 333, 333, 388, 388, 431, 431, 579, 579, 642, 642]}}, "density_of_states": {"bin_width_cm-1": 40, "percent_of_modes": [1, 9, 12, 5, 3, 4, 10, 12, 11, 8, 7, 2, 0, 0, 7, 5, 4, 1]}, "mean_frequency_cm-1": 307, "mean_frequency_by_element_cm-1": {"Mg": 295, "Hg": 109, "O": 413}, "debye_temperature_of_the_mean_frequency_K": 590, "widest_gap_cm-1": 76, "branch_groups": [{"branches": 20, "range_cm-1": [0, 492], "kinetic_energy_percent": {"O": 41, "Mg": 30, "Hg": 29}}, {"branches": 4, "range_cm-1": [568, 708], "kinetic_energy_percent": {"O": 94}}], "zero_point_energy_meV_per_atom": 57.2, "vibrational_free_energy_meV_per_atom": {"50 K": 57, "100 K": 54, "200 K": 42, "298 K": 22, "600 K": -77, "1000 K": -266}, "vibrational_entropy_J_per_K_mol_atoms": {"50 K": 2.5, "100 K": 7.0, "200 K": 15.9, "298 K": 23.3, "600 K": 38.8, "1000 K": 51.1}, "isochoric_heat_capacity_J_per_K_mol_atoms": {"50 K": 4.3, "100 K": 9.3, "200 K": 16.7, "298 K": 20.2, "600 K": 23.5, "1000 K": 24.4}, "isochoric_specific_heat_at_298_K_J_per_g_K": 0.315, "mean_on_site_force_constant_N_per_m": {"Mg": 136, "Hg": 262, "O": 183}, "rms_displacement_along_one_axis_at_298_K_Å": {"Mg": 0.081, "Hg": 0.082, "O": 0.085}, "rms_displacement_along_one_axis_at_0_K_Å": {"Mg": 0.052, "Hg": 0.032, "O": 0.056}, "rms_displacement_by_axis_at_298_K_Å": {"Mg": {"a": 0.079, "b": 0.08, "c": 0.084}, "Hg": {"a": 0.074, "b": 0.094, "c": 0.077}, "O": {"a": 0.079, "b": 0.085, "c": 0.091}}}, "structure": {"cell": {"a": 12.471, "b": 3.141, "c": 5.713, "beta": 111.36}, "sites": [["Mg", "4c", 0.25, 0.25, 0], ["Hg", "4a", 0, 0, 0], ["O", "8f", 0.1598, 0.2361, 0.5985]], "relaxed_in": "r²SCAN", "starting_structure": "a calculated one from the Alexandria database"}, "ground_state": {"method": "r²SCAN", "program": "dft", "energy_above_hull_meV_per_atom": 48, "magnetic_order": "none"}, "notes_on_the_results": {"notes": ["The zone's boundary is listed only where a wave doubles the cell. The softest mode there has 98% of its kinetic energy on Hg, and moves the atoms mostly along b. Hg moves furthest.", "The remaining notes are on the crystal's structure and ground state.", "The crystal lies 48 meV per atom above another structure of this formula, one built by analogy with a form of CaHgO₂, in space group R-3m."]}, "run_times": {"this_property": ["r²SCAN single point, 19 runs (8 atoms, 256 k-points): 18 to 46 s each on 4 vCPUs (AMD EPYC), summing to 8.3 min.", "r²SCAN single point, 121 runs: from 10 s (16 atoms, 128 k-points) to 43 s (32 atoms, 64 k-points) on 16 vCPUs, summing to 47 min.", "r²SCAN DFPT permittivity and Born charges with their ground state (8 atoms, 160 k-points, further k-points of its own for the field's response): 11 s on 16 vCPUs (AMD EPYC).", "phonopy, phonon spectrum and thermal properties from given force constants (8 atoms): 4 s on 4 vCPUs (Intel Xeon).", "phonopy, phonon density of states from given force constants (8 atoms): 2 s on 4 vCPUs (Intel Xeon).", "phonopy, phonon dispersion from given force constants (8 atoms): 2 s on 4 vCPUs (AMD EPYC).", "Together these used 13 vCPU-hours."]}}